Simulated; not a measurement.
{"formula": "Sn3GeO5", "space_group": "P2_1", "property": "orbital make-up of the electronic states", "method": {"name": "r²SCAN, with Löwdin's projections of the states", "program": "our DFT code", "known_error": "In our tests on 61 crystals, our DFT code and VASP agreed within 0.05 eV on a centre and 1 point on a share nine times in ten, but another choice of orbitals often changes a share by 10 to 60% of itself, and typically moves a centre by 0.1 eV, or by 0.3 for an early metal's d and 0.7 for a metal's p."}, "notes": ["Our DFT code projects the states on free atoms' orbitals, made orthogonal by Löwdin's method, and our own script averages over energy, so counts and shares are approximate.", "A shell's centre is the mean energy of the middle 80% of its filled states, over all its element's atoms, and its marks are the means around their 10% and 90% points. Its count includes its share of the bonds, so a formally empty shell has one too.", "What a shell has below the lowest energy that is counted, as in the 2s bands of N, O and F, is left out, so its count can be short.", "Energies are from the valence-band top, and states are counted down to −12 eV, or −17 for Sn 5s and Ge 4s. A shell may have gaps between its marks, so its centre is a mean and needn't be a level. Weight in a distant band can pull a mark far out, and the centre too.", "The shares of the highest filled and the lowest empty state are means over any states that are degenerate with them. Those within 0.3 eV can differ, since a flatter band nearby can outweigh that state.", "The rest of the states lies in shells that aren't named, such as most elements' outer s, or in no orbital, as between the atoms.", "These states are calculated without spin–orbit coupling, which would split Sn 5p.", "The remaining notes are on the crystal's structure and ground state.", "The gap in r²SCAN is typically 20 to 30% too narrow, by our tests."], "structure": {"cell": {"a": 5.392, "b": 10.031, "c": 5.498, "beta": 93.49}, "sites": [["Sn", "2a", 0.0002, 0, 0.0042], ["Sn", "2a", 0.0592, 0.7475, 0.5074], ["Sn", "2a", 0.4724, 0.2474, 0.0554], ["Ge", "2a", 0.4535, 0.0237, 0.5594], ["O", "2a", 0.1711, 0.6674, 0.8574], ["O", "2a", 0.2388, 0.5762, 0.3614], ["O", "2a", 0.2818, 0.0888, 0.799], ["O", "2a", 0.3212, 0.094, 0.2869], ["O", "2a", 0.4235, 0.8492, 0.5583]], "relaxed_in": "r²SCAN", "starting_structure": "a calculated one from the Open Quantum Materials Database"}, "values": {"filled_shells": {"Sn 5s": {"electrons_per_atom": 1.6, "centre_eV": -4.77, "lower_mark_eV": -8.4, "upper_mark_eV": -0.8}, "Sn 5p": {"electrons_per_atom": 1.2, "centre_eV": -3.86, "lower_mark_eV": -6.7, "upper_mark_eV": -1.0}, "Ge 4s": {"electrons_per_atom": 0.6, "centre_eV": -9.01, "lower_mark_eV": -9.7, "upper_mark_eV": -6.2}, "Ge 4p": {"electrons_per_atom": 1.0, "centre_eV": -5.88, "lower_mark_eV": -7.8, "upper_mark_eV": -3.7}, "O 2p": {"electrons_per_atom": 5.0, "centre_eV": -4.44, "lower_mark_eV": -7.7, "upper_mark_eV": -2.3}}, "shares_within_0.3_eV_of_the_valence_band_top_percent": {"Sn 5s": 43, "O 2p": 34, "Sn 5p": 20, "Ge 4p": 1, "the rest": 2}, "shares_within_0.3_eV_of_the_conduction_band_bottom_percent": {"Sn 5p": 68, "O 2p": 12, "Sn 5s": 3, "Ge 4s": 2, "Ge 4p": 1, "the rest": 14}, "shares_of_the_highest_filled_state_percent": {"Sn 5s": 44, "O 2p": 35, "Sn 5p": 19, "Ge 4p": 1, "the rest": 2}, "shares_of_the_lowest_empty_state_percent": {"Sn 5p": 71, "O 2p": 12, "Ge 4s": 1, "Ge 4p": 1, "Sn 5s": 1, "the rest": 14}}, "ground_state": {"method": "r²SCAN", "program": "our DFT code", "energy_above_hull_meV_per_atom": 90, "magnetic_order": "none"}, "run_times": {"this_property": ["Our DFT code, r²SCAN single point with density of states (18 atoms, 75 k-points, 660-point k-mesh for the density of states): 88 s on 16 vCPUs (AMD EPYC)."]}}